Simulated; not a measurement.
{"formula": "TiMoN2", "space_group": "P4/mmm", "property": "core-level shift in X-ray photoemission", "of": {"line": "N 1s", "reference": "TiN, in space group 225"}, "method": {"name": "r²SCAN without spin–orbit coupling, with a core electron lifted to the Fermi level on one atom in a supercell of 64 atoms, and the valence electrons relaxed (ΔSCF). Our own script subtracts the reference crystal's result", "program": "VASP 6.6.1", "known_error": "Our only tests on magnets were ten lines of Fe, Co, Ni, NiO, Co₃Sn₂S₂, CuBi₂O₄ and VN (to which r²SCAN gives moments), of which divalent Cu's lay 1.5 eV below the measured one, and the others from 0.7 below to 0.4 above, while in ionic oxides without moments most lines were about 1 eV too high."}, "notes": ["The spins were started in the crystal's antiferromagnetic order. The reference, TiN, is calculated with no moments allowed, so any shift includes what the moments themselves do.", "The sites of N are numbered as the structure lists them, and a value without a site is the mean over its atoms.", "A positive shift is a higher binding energy than the reference's. The initial-state part is from the level's depth in the ground state, and the screening part is positive where the hole is screened less well than in the reference. Satellites, vibrations and surfaces are left out.", "The level's depth is from the crystal's own cell, and the screening part from two runs of the supercell with the same settings, with the hole and without. There the hole's atom is a species of its own, and the others may have softer PAW files.", "The reference was calculated at its measured structure."], "caution": "The crystal's structure or ground state is in some doubt; see the notes after the results.", "structure": {"cell": {"a": 3.03, "c": 4.3}, "sites": [["Ti", "1a", 0, 0, 0], ["Mo", "1d", 0.5, 0.5, 0.5], ["N", "1b", 0, 0, 0.5], ["N", "1c", 0.5, 0.5, 0]], "relaxed_in": "r²SCAN", "starting_structure": "an ordered model of a disordered alloy, made by putting other elements into a structure from the Materials Project or the Crystallography Open Database and relaxing it with the learned potential PET-OMat"}, "values": {"binding_energy_from_the_fermi_level_eV": 397.44, "binding_energy_shift_eV": 0.27, "initial_state_part_eV": 0.43, "screening_part_eV": -0.16, "binding_energy_from_the_fermi_level_by_site_eV": {"N1": 397.53, "N2": 397.35}, "binding_energy_shift_by_site_eV": {"N1": 0.36, "N2": 0.18}, "initial_state_part_by_site_eV": {"N1": 0.55, "N2": 0.3}, "screening_part_by_site_eV": {"N1": -0.19, "N2": -0.12}, "counted_from": "the Fermi level", "reference_counted_from": "the Fermi level"}, "ground_state": {"method": "r²SCAN", "program": "our DFT code", "energy_above_hull_meV_per_atom": 195, "magnetic_order": "antiferromagnetic"}, "notes_on_the_results": {"notes": ["The remaining notes are on the crystal's structure and ground state.", "Only some starts reach its moments, and DFT often gives such a metal moments that the real one lacks, so this one's may not be real."]}, "run_times": {"this_property": ["VASP, r²SCAN ground state with its core levels, 2 runs: 46 s (2 atoms, 22×22×22 k-mesh) and 1.8 min (8 atoms, 1,024 k-points, spin-polarised) on 16 vCPUs.", "VASP, r²SCAN ΔSCF core-level binding energy from a ground state and a core-hole run, 3 runs: from 6.1 min (54 atoms, 4×4×4 k-mesh) to 29 min (64 atoms, 45 k-points, spin-polarised) on 16 vCPUs (AMD EPYC), summing to 64 min.", "Together these used 18 vCPU-hours.", "Its runs, timed or not, include those on its reference."]}}